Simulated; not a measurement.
{"formula": "RaMn2O4", "space_group": "P2_1/m", "property": "refractive index and optical absorption", "method": {"name": "r²SCAN+U by independent particles, moved to HSE06's gap, without excitons, local fields, phonons or spin–orbit coupling", "program": "dft", "known_error": "We have no test on magnets, and in our tests on 54 other crystals with direct gaps over 1.2 eV, it missed the refractive index measured below the gap by 3% on average."}, "notes": ["In a magnet one shift for all transitions is crude, and those within an ion's own shell, which colour many such crystals, are missing. Its magnetic order, with its orbitals, has less symmetry than the given structure, and so adds to any difference between polarisations. Domains, or warmth, would average that part out.", "The onsets share the error of HSE06's gap. In our tests on 44 magnetic insulators of 3d metals, HSE06 missed the measured gap, mostly an edge of absorption, by 0.7 eV on average, and was usually too wide.", "The remaining notes are on the crystal's structure and ground state.", "Nearly all the compounds of Ra from which the hull is built are copies of like elements' compounds, so a missing competing phase is likelier than usual.", "In our tests on oxides, the gap in r²SCAN with a U missed measured ones by 0.5 eV on average, and was about as often too wide as too narrow.", "r²SCAN+U can choose the wrong magnetic order, or give one to a crystal that really has none."], "structure": {"cell": {"a": 5.701, "b": 4.722, "c": 7.693, "beta": 100.63}, "sites": [["Ra", "2e", 0.2257, 0.25, 0.4058], ["Mn", "2e", 0.3492, 0.25, 0.8874], ["Mn", "2e", 0.8463, 0.25, 0.8985], ["O", "2e", 0.0462, 0.25, 0.7175], ["O", "2e", 0.1429, 0.25, 0.0605], ["O", "2e", 0.5617, 0.25, 0.7165], ["O", "2e", 0.6375, 0.25, 0.0642]], "relaxed_in": "r²SCAN+U (U = 1.7 eV on Mn)", "starting_structure": "a guess, made by putting other elements into another crystal's structure, with its cell estimated from like compounds, by learned potentials and a fit to DFT's volumes"}, "values": {"refractive_index_at_long_wavelengths": 2.04, "electronic_permittivity": 4.15, "refractive_index_at_589_nm": 2.09, "refractive_index_at_589_nm_by_polarisation": {"along b": 1.94, "perpendicular to the ab plane": 2.12, "along a": 2.22}, "birefringence_at_long_wavelengths": 0.246, "birefringence_at_589_nm": 0.278, "abbe_number": 25, "onset_of_direct_absorption_at_1_per_μm_eV": 3.92, "onset_above_band_gap_eV": 0.76, "onset_of_direct_absorption_at_10_per_μm_eV": 4.85, "direct_absorption_at_589_nm_per_μm": 0, "efficiency_of_an_ideal_solar_cell_0.5_μm_thick_by_direct_absorption_percent": 0.8}, "ground_state": {"method": "r²SCAN+U", "program": "dft", "energy_above_hull_meV_per_atom": 22, "magnetic_order": "antiferromagnetic"}, "notes_on_the_results": {"notes": ["Every transition is moved up by 1.38 eV, which makes the least direct gap 3.18 eV, as in HSE06. The band gap in HSE06 is 3.16 eV, and without phonons nothing is absorbed between the two.", "The transition across r²SCAN+U's least direct gap is weak: its Kane energy 2|p|²/m is 0.02 eV, as a mean over polarisations. The first transition at that point whose mean Kane energy is 1 eV or more lies 1.93 eV higher.", "Direct absorption that is under 1 per μm, but can still matter in a thick piece, begins at the least direct gap of 3.18 eV.", "Some polarisation reaches 1 per μm at 3.55 eV, and at 4.58 eV all of them do, a spread of 1.03 eV. The first polarisation lies at 41° from b and the last at 15° from b, 39° apart. In between, the strongest absorption falls back to 1.7 per μm, at 4.50 eV.", "Up to 10 eV, the mean ε₂, smoothed by 0.1 eV, has peaks of 4.9 at 5.9 eV and 5.0 at 6.7 eV.", "Sunlight (AM1.5G) offers 1.2 mA/cm² above the band gap of 3.16 eV, of which a film 500 nm thick on a mirror, with no reflection at its front, absorbs 0.3. With only the radiative loss of a perfect absorber with that gap, a film's efficiency would be 0.8%."]}, "run_times": {"this_property": ["HSE06 single point with band energies (28 atoms, 12 k-points, bands at 3 k-points, spin-polarised): 61 s on 32 vCPUs (Intel Xeon).", "r²SCAN+U single point with independent-particle optics, 2 runs (28 atoms, 96 k-points, spin-polarised): 76 s (1 k-point for the optics, 101 empty bands) and 73 min (146 empty bands, k·p interpolation between the k-points) on 16 vCPUs (Intel Xeon).", "Together these used 20 vCPU-hours."]}}